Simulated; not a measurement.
{"formula": "Ba4Bi3CuO12", "space_group": "I4/mmm", "property": "orbital make-up of the electronic states", "method": {"name": "r²SCAN+U (U = 3 eV on Cu), with Löwdin's projections of the states", "program": "our DFT code", "known_error": "In our tests on eleven compounds of Cr to Ni, VASP's U, which acts on other orbitals than our DFT code's, gave the d states 1 to 9 points more of the valence edge, in one made the lowest empty state another band's, and moved the d states' centre up by up to 0.4 eV and the anion's p down by up to 0.6 in the five where those were compared, while another choice of orbitals often changes a share by 10 to 60% of itself."}, "notes": ["Our DFT code projects the states on free atoms' orbitals, made orthogonal by Löwdin's method, and our own script averages over energy, so counts and shares are approximate.", "A shell's centre is the mean energy of the middle 80% of its filled states, over all its element's atoms, and its marks are the means around their 10% and 90% points. Its count includes its share of the bonds, so a formally empty shell has one too.", "What a shell has below the lowest energy that is counted, as in the 2s bands of N, O and F, is left out, so its count can be short.", "Energies are from the Fermi level, and states are counted down to −12 eV, or −17 for Ba 5p and Bi 6s. A shell may have gaps between its marks, so its centre is a mean and needn't be a level. Weight in a distant band can pull a mark far out, and the centre too.", "The U lowers the filled states of the shell that it acts on and raises the empty ones, so these figures depend on its size.", "Densities of states are of both spins, and are converged to about 5%, except beside narrow peaks and in dips. Those at the Fermi level are averaged over about 0.1 eV, so beside a steep edge they take in its tail.", "The rest of the states lies in shells that aren't named, such as most elements' outer s, or in no orbital, as between the atoms. Most metals' empty p shells aren't projected on, so their neighbours' counts and shares take in part of that weight.", "The empty d shell of Ba is projected on for the shares, and not for the counts.", "The d shell of Ba is wide enough to take in part of the neighbours' states, so its weight at the Fermi level can be too high.", "These states are calculated without spin–orbit coupling, which would split Ba 5p and Bi 6p.", "The remaining notes are on the crystal's structure and ground state.", "r²SCAN+U can choose the wrong magnetic order, or give one to a crystal that really has none.", "With a U, an order of the d orbitals can distort a crystal far more than it really does."], "caution": "The crystal's structure or ground state is in some doubt; see the notes after the results.", "values": {"filled_shells": {"Ba 5p": {"electrons_per_atom": 5.9, "centre_eV": -11.77, "lower_mark_eV": -12.0, "upper_mark_eV": -11.3}, "Bi 6s": {"electrons_per_atom": 1.0, "centre_eV": -9.39, "lower_mark_eV": -11.1, "upper_mark_eV": -3.1}, "Bi 6p": {"electrons_per_atom": 1.1, "centre_eV": -5.08, "lower_mark_eV": -7.9, "upper_mark_eV": -2.6}, "Cu 3d": {"electrons_per_atom": 9.3, "centre_eV": -3.33, "lower_mark_eV": -4.7, "upper_mark_eV": -1.4}, "O 2p": {"electrons_per_atom": 5.1, "centre_eV": -2.78, "lower_mark_eV": -5.8, "upper_mark_eV": -1.4}}, "states_at_the_fermi_level_per_eV_per_atom": 0.06, "mean_states_per_eV_per_atom_in_ranges_from_the_fermi_level": {"−1.5 to 0 eV": 0.31, "−0.3 to 0 eV": 0.093, "0 to 0.3 eV": 0.054, "0 to 1.5 eV": 0.072}, "shares_at_the_fermi_level_percent": {"O 2p": 47, "Cu 3d": 23, "Bi 6s": 18, "Bi 6p": 3, "the rest": 8}, "states_at_the_fermi_level_per_eV_per_atom_of_its_element": {"Ba 5d": 0.001, "Bi 6s": 0.074, "Bi 6p": 0.012, "Cu 3d": 0.27, "O 2p": 0.047}}, "structure": {"cell": {"a": 8.529, "c": 8.421}, "sites": [["Ba", "8f", 0.25, 0.25, 0.25], ["Bi", "2a", 0, 0, 0], ["Bi", "4c", 0, 0.5, 0], ["Cu", "2b", 0, 0, 0.5], ["O", "4d", 0, 0.5, 0.25], ["O", "4e", 0, 0, 0.2536], ["O", "8i", 0.2504, 0, 0], ["O", "8j", 0.243, 0.5, 0]], "relaxed_in": "r²SCAN+U (U = 3 eV on Cu)", "starting_structure": "a calculated one from the Alexandria database"}, "ground_state": {"method": "r²SCAN+U", "program": "our DFT code", "energy_above_hull_meV_per_atom": 9, "magnetic_order": "ferromagnetic", "kind_of_order_is_decided_in_this_method": false}, "notes_on_the_results": {"notes": ["Within 1.5 eV of the Fermi level the density of states, per eV and atom and averaged over about 0.1 eV, is highest (1.47) at the lower end of that range. Within 1.5 eV of the Fermi level it is lowest (0.031) at −0.65 eV.", "The remaining notes are on the crystal's structure and ground state.", "The crystal's relaxation began in space group Im-3m with 20 atoms in the primitive cell, and didn't keep that symmetry.", "The electrons with a U may settle in several states, and this is the lowest that a search found in this cell.", "The crystal comes out as a metal with its U, which suits insulators: a U favours moments, and an order of charges or orbitals that would open a gap can be missed."]}, "run_times": {"this_property": ["Our DFT code, r²SCAN+U single point with density of states, 2 runs (40 atoms, 75 k-points, 600-point k-mesh for the density of states, spin-polarised): 4.8 to 7.5 min each on 16 vCPUs.", "Of these, the runs added for the analysis of the shells (methods run: r²SCAN+U) used 77 vCPU-minutes.", "Of these, the runs added for the analysis of the Fermi level (methods run: r²SCAN+U) used 2.0 vCPU-hours.", "A calculation may also rest on runs that weren't added for it."]}}